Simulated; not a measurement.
{"formula": "SrAg4F12", "space_group": "Im-3m", "property": "band gap", "method": {"name": "HSE06, without phonons or spin–orbit coupling", "program": "dft", "known_error": "In our tests HSE06 closed several narrow gaps, of up to 0.3 eV, and an optical one of 0.75 eV. A zero can also be false where the real crystal has a lower symmetry."}, "notes": ["The calculation keeps the crystal's symmetry, so it could miss a gap that needs orbitals or charges to order, or atoms to pair."], "caution": "The crystal's structure or ground state is in some doubt; see the notes after the results.", "values": {"band_gap_eV": 0.0}, "structure": {"cell": {"a": 8.345}, "sites": [["Ag", "8c", 0.25, 0.25, 0.25], ["Sr", "2a", 0, 0, 0], ["F", "24h", 0, 0.2308, 0.2308]], "relaxed_in": "r²SCAN", "starting_structure": "a calculated one from the Alexandria database"}, "ground_state": {"method": "r²SCAN", "program": "dft", "energy_above_hull_meV_per_atom": 36, "band_gap_eV": 0.0, "magnetic_order": "none"}, "notes_on_the_results": {"notes": ["The remaining notes are on the crystal's structure and ground state.", "The crystal's relaxation began in space group Im-3 with 17 atoms in the primitive cell, and ended within 0.03 Å of the higher symmetry of space group Im-3m.", "By the formula's charges, there are holes on its Ag or its anions, which r²SCAN may spread too far. So the real crystal may have moments or a gap, as most other salts with such holes do in our calculations."]}, "run_times": {"this_property": ["HSE06 single point with band energies (17 atoms, 4×4×4 k-mesh, bands at 4 k-points): 83 s on 16 vCPUs (AMD EPYC).", "HSE06 single point (17 atoms, 4×4×4 k-mesh): 30 s on 16 vCPUs (AMD EPYC).", "Together these used 30 vCPU-minutes."]}}